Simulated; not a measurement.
{"formula": "C7H7N3O6", "space_group": "P-1", "property": "effective masses", "method": {"name": "r²SCAN+rVV10 without spin–orbit coupling or phonons, as the bare bands' conductivity masses, averaged over each edge's carriers at 300 K", "program": "The DFT code and BoltzTraP2 26.3.1"}, "notes": ["A carrier's mass is the harmonic mean over directions.", "The distance to the next band is the least at one k-point, among the states within 0.1 eV of the edge.", "Values are capped at 50 mₑ. A heavier mass is only rough, and the interpolation's noise can make it far too light.", "Coordinates of k are in the reciprocal axes of the conventional cell.", "The remaining notes are on the crystal's structure and ground state.", "The gap in r²SCAN+rVV10 is typically 20 to 30% too narrow, by our tests."], "caution": "Some of these results are doubtful; see the notes after them.", "values": {"electron_mass_mₑ": 6.5, "electron_masses_by_direction_mₑ": {"at 5° from [101]": 4.4, "at 26° from [10−1]": 4.9, "at 8° from the normal to the ac plane": 30}, "electron_density_of_states_mass_mₑ": 6.7, "effective_density_of_conduction_states_at_300_K_per_cm3": 4.4e+20, "conduction_bottom_at": "zone-boundary point k = (−0.5, 0.5, 0.5)", "distance_to_the_next_conduction_band_eV": 0.04, "hole_mass_mₑ": 4.9, "hole_masses_by_direction_mₑ": {"at 4° from a": 1.8, "at 4° from the normal to the ab plane": 16, "normal to the ac plane": "over 50"}, "hole_density_of_states_mass_mₑ": 8.5, "effective_density_of_valence_states_at_300_K_per_cm3": 6.2e+20, "valence_top_at": "near k = (−0.5, 0.39, 0.22)", "distance_to_the_next_valence_band_eV": 0.0}, "structure": {"cell": {"a": 5.544, "b": 8.793, "c": 9.275, "alpha": 87.57, "beta": 100.06, "gamma": 104.93}, "sites": [["C", "2i", 0.0492, 0.326, 0.3071], ["C", "2i", 0.0145, 0.747, 0.9861], ["C", "2i", 0.1195, 0.6181, 0.7936], ["C", "2i", 0.1615, 0.1977, 0.1187], ["C", "2i", 0.1555, 0.6569, 0.9427], ["C", "2i", 0.3553, 0.1151, 0.6584], ["C", "2i", 0.4012, 0.8555, 0.4098], ["H", "2i", 0.0005, 0.1365, 0.6192], ["H", "2i", 0.082, 0.3515, 0.4226], ["H", "2i", 0.0391, 0.7816, 0.0995], ["H", "2i", 0.3155, 0.199, 0.3425], ["H", "2i", 0.2943, 0.6158, 0.0204], ["H", "2i", 0.2941, 0.092, 0.9725], ["H", "2i", 0.4091, 0.0541, 0.1546], ["O", "2i", 0.1694, 0.148, 0.5706], ["O", "2i", 0.2077, 0.8703, 0.3207], ["O", "2i", 0.2339, 0.4957, 0.6124], ["O", "2i", 0.3498, 0.0632, 0.7836], ["O", "2i", 0.4135, 0.8244, 0.5422], ["O", "2i", 0.4115, 0.4723, 0.8371], ["N", "2i", 0.1833, 0.2356, 0.2626], ["N", "2i", 0.3038, 0.1119, 0.0811], ["N", "2i", 0.2632, 0.5222, 0.7436]], "relaxed_in": "r²SCAN+rVV10", "starting_structure": "a measured one from the Crystallography Open Database"}, "ground_state": {"method": "r²SCAN+rVV10", "program": "dft", "energy_above_hull_meV_per_atom": 292, "magnetic_order": "none"}, "notes_on_the_results": {"notes": ["Holes, whose edge lies at a point near k = (−0.5, 0.39, 0.22): 1.83 mₑ at 4° from a, 15.7 at 4° from the normal to the ab plane and 220 normal to the ac plane, with a harmonic mean of 4.89. Their density-of-states mass, with all bands and valleys, is 8.46 mₑ. At the edge's own wavevector, the next band lies 0.06 eV lower. Among the states within 0.1 eV of the edge, that vertical distance falls to zero.", "HSE06 puts the valence top at zone-boundary point k = (0.5, −0.5, 0), so the holes' masses may differ from these.", "The remaining notes are on the crystal's structure and ground state.", "Its volume ends 6% smaller than in the measured structure from which it began. The calculation leaves out thermal and zero-point expansion."], "on_the_method": {"known_error": "We have no test on bands as narrow as its electrons' and holes', whose masses depend strongly on the functional, and whose real carriers often hop as small polarons."}}, "run_times": {"this_property": ["r²SCAN+rVV10 single point with band energies, 6 runs (46 atoms, 24 k-points): from 6 s (bands at 1 k-point) to 47 s (bands at 320 k-points) on 16 vCPUs, summing to 2.5 min.", "BoltzTraP2, band interpolation and Boltzmann transport (46 atoms, 7 bands, 603 irreducible k-points): 6 s on 4 vCPUs (Intel Xeon).", "Together these used 40 vCPU-minutes."]}}